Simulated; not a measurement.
{"formula": "C12H7FO3", "space_group": "P-1", "property": "band gap", "method": {"name": "HSE06, without phonons or spin–orbit coupling, but for the values that name the coupling", "program": "dft", "known_error": ""}, "notes": ["Coordinates of k are in the reciprocal axes of the conventional cell."], "structure": {"cell": {"a": 3.667, "b": 6.195, "c": 18.867, "alpha": 91.73, "beta": 92.65, "gamma": 91.23}, "sites": [["C", "2i", -0.0165, 0.4044, 0.4065], ["C", "2i", 0.0554, 0.2753, 0.8233], ["C", "2i", 0.0879, 0.5655, 0.6647], ["C", "2i", 0.1045, 0.4206, 0.769], ["C", "2i", 0.1349, 0.7915, 0.5674], ["C", "2i", 0.1617, 0.219, 0.9541], ["C", "2i", 0.1875, 0.3437, 0.889], ["C", "2i", 0.2681, 0.7188, 0.711], ["C", "2i", 0.2779, 0.6208, 0.7791], ["C", "2i", 0.3127, 0.9439, 0.6132], ["C", "2i", 0.3845, 0.9153, 0.6847], ["C", "2i", 0.423, 0.6874, 0.8474], ["H", "2i", 0.017, 0.0668, 0.9414], ["H", "2i", 0.0206, 0.3105, 0.9945], ["H", "2i", 0.08, 0.8811, 0.1838], ["H", "2i", 0.0896, 0.8279, 0.512], ["H", "2i", 0.1299, 0.5253, 0.4399], ["H", "2i", 0.4327, 0.1869, 0.9771], ["H", "2i", 0.5254, 0.0397, 0.7175], ["O", "2i", 0.0115, 0.6166, 0.2994], ["O", "2i", 0.3585, 0.5385, 0.9006], ["O", "2i", 0.4058, 0.1489, 0.1343], ["F", "2i", 0.423, 0.132, 0.5852]], "relaxed_in": "r²SCAN+rVV10", "starting_structure": "a measured one from the Crystallography Open Database"}, "values": {"band_gap_eV": 3.44, "gap_type": "indirect", "valence_top_at": "zone-boundary point k = (0, 0, 0.5)", "conduction_bottom_at": "zone-boundary point k = (0.5, −0.5, 0)", "least_direct_gap_eV": 3.69, "least_direct_gap_at": "zone-boundary point k = (0, 0, 0.5)", "band_gap_with_spin_orbit_eV": 3.44}, "ground_state": {"method": "r²SCAN+rVV10", "program": "dft", "energy_above_hull_meV_per_atom": 268, "band_gap_eV": 2.78, "magnetic_order": "none"}, "notes_on_the_results": {"notes": ["Spin–orbit coupling doesn't change the gap in r²SCAN on this structure, and so is taken not to change HSE06's.", "The remaining notes are on the crystal's structure and ground state.", "Its volume ends 5% smaller than in the measured structure from which it began. The calculation leaves out thermal and zero-point expansion."]}, "run_times": {"this_property": ["HSE06 single point with band energies (46 atoms, 24 k-points, bands at 4 k-points): 51 s on 32 vCPUs (Intel Xeon).", "r²SCAN single point, 2 runs (46 atoms): 10 s (24 k-points) and 31 s (96 k-points) on 16 vCPUs (Intel Xeon).", "r²SCAN single point with band energies, 2 runs (46 atoms, 24 k-points): 14 s (bands at 38 k-points) and 41 s (bands at 113 k-points) on 16 vCPUs (Intel Xeon).", "r²SCAN+SOC single point with band energies (46 atoms, 24 k-points, with a search for the band edges over many further k-points): 35 s on 16 vCPUs (Intel Xeon).", "Together these used 62 vCPU-minutes.", "Of these, the runs added for a study of the band edges with spin–orbit coupling (methods run: r²SCAN, r²SCAN+SOC) used 35 vCPU-minutes.", "A calculation may also rest on runs that weren't added for it."]}}